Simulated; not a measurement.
{"formula": "Hf3Co8Ga", "space_group": "R3m", "property": "magnetocrystalline anisotropy and orbital moments", "method": {"name": "r²SCAN with spin–orbit coupling, in the projected form, by second variation, summed by tetrahedra, without the spins' canting", "program": "dft", "known_error": "On 20 ferromagnetic metals in our tests, given their measured structures and orders, it had the measured easy direction for 16 and the anisotropy constant within a factor of two for 10, but another order can reverse its sign. r²SCAN has no unique form for spins that can tilt. On 60 random magnets with small cells, in the DFT code but with smearing, older PAW data and coarser k-meshes, the spin–orbit part in its multicollinear form, which we trust less, differed from the projected form's by a median of 21%, and had the other sign for 6."}, "notes": ["The anisotropy field is 2K/M, the magnetic hardness is √(K/μ₀M²), and the bound on the energy product is for a coercivity as large as that field.", "With so heavy an element, second variation can be a third off a self-consistent result.", "The anisotropy is for 0 K, and includes the dipolar energy. We haven't tested the orbital moments against measurements.", "An element's sites are numbered as they come in the structure.", "The remaining notes are on the crystal's structure and ground state.", "r²SCAN puts the magnetic metals Cr, Fe and Co too low in energy beside many of their compounds, so one that has been made can seem unstable, most of all where that element is among its competing phases.", "r²SCAN can give a metal moments that are too large, or that the real one lacks, and can choose the wrong order."], "values": {"anisotropy_constant_MJ_per_m3": 0.68, "anisotropy_energy_meV_per_magnetic_atom": 0.084, "easy_axis": "c", "direction_is_clear_of_the_k_point_error": true, "anisotropy_field_T": 2.5, "magnetic_hardness_parameter": 1.38, "bound_on_the_energy_product_kJ_per_m3": 89, "spin_magnetisation_T": 0.67, "orbital_moments_μB": {"spins along c": {"Hf1": -0.02, "Hf2": -0.024, "Hf3": -0.04, "Co1": 0.095, "Co2": 0.11, "Co3": 0.068, "Co4": 0.076}, "spins along a": {"Hf1": -0.025, "Hf2": -0.03, "Hf3": -0.033, "Co1": 0.07, "Co2": 0.069, "Co3": 0.082, "Co4": 0.084}}}, "structure": {"cell": {"a": 4.826, "c": 23.633}, "sites": [["Hf", "3a", 0, 0, 0], ["Hf", "3a", 0, 0, 0.1274], ["Hf", "3a", 0, 0, 0.5096], ["Co", "3a", 0, 0, 0.3168], ["Co", "3a", 0, 0, 0.8166], ["Co", "9b", 0.1662, 0.8338, 0.3996], ["Co", "9b", 0.1659, 0.8341, 0.8997], ["Ga", "3a", 0, 0, 0.6327]], "relaxed_in": "r²SCAN", "starting_structure": "a calculated one from the Alexandria database"}, "ground_state": {"method": "r²SCAN", "program": "dft", "energy_above_hull_meV_per_atom": 58, "magnetic_order": "ferromagnetic"}, "notes_on_the_results": {"notes": ["Spin–orbit coupling is added to the collinear state by second variation. In r²SCAN the spin moments within atomic spheres are Hf1 −0.25, Hf2 −0.27, Hf3 −0.28, Co1 1.44, Co2 1.34, Co3 1.36, Co4 1.46 μB.", "The easy axis is c. Spins at right angles to it, along a, cost 0.084 meV per magnetic atom more, so K = 0.68 MJ/m³, to within about 0.02 from the k-points and how they are summed.", "In meV per magnetic atom, the energy along a less that along c is made of +0.080 from spin–orbit coupling in second variation with smearing, +0.004 from removing the smearing and +0.000 from the dipolar fields between the atoms (without a sample's shape). Half the change in each element's spin–orbit energy is Hf +0.059, Co +0.027, Ga −0.004. That splits what two elements cause together equally between them, and would add up to the first part if second order were exact.", "Orbital moments are means over a site's atoms, projected on orthogonalised (Löwdin) atomic orbitals, in second variation, and positive where parallel to the atom's spin.", "The dipolar part is summed over the spin density of the run without spin–orbit coupling. It leaves out each atom's field on itself, taking an atom to be all the points that lie nearest to it.", "In its projected form, r²SCAN sees the spin density only along the direction that is being tested, so a tilt of the spins away from that direction has no exchange field. Symmetry lets the spins cant when they lie along some of these directions. The projected form leaves out the energy of that canting, which can exceed the whole anisotropy, and reverse its sign.", "The finest k-mesh has 6,912 points. The directions' energies are summed on it by tetrahedra, which have no smearing but converge more slowly with the k-mesh. The density, the spin and orbital moments and the elements' shares have a Gaussian smearing of 0.1 eV. The PAW data and the cutoff, of 561 eV, are the defaults of the DFT code."]}, "run_times": {"this_property": ["r²SCAN single point (12 atoms, 256 k-points, spin-polarised): 73 s on 8 vCPUs (Intel Xeon).", "NumPy and SciPy, dipolar sum over the spin density: 9 s on 8 vCPUs (Intel Xeon).", "r²SCAN single point with force-theorem magnetic anisotropy, continued from the converged state, 2 runs (12 atoms, 256 k-points, spin-polarised): 10 min (2,048-point k-mesh for the non-self-consistent bands) and 29 min (6,912-point k-mesh for the non-self-consistent bands) on 8 vCPUs (Intel Xeon).", "Together these used 5.4 vCPU-hours."]}}